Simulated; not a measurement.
{"formula": "RbZnBe3F9", "space_group": "P-6c2", "property": "point defect", "of": {"defect": "Rb vacancy"}, "method": {"name": "r²SCAN supercell at one k-point, searched from several starting structures in PBEsol, corrected for its size, and set against HSE06's band edges", "program": "VASP 6.6.1, with our DFT code for the band edges and the permittivity, and pydefect 0.10.1 for the correction"}, "notes": ["Charges from +1 to −1 were calculated, in a supercell of 84 atoms whose images lie 9.7 Å apart. There, at one mean-value k-point, away from Γ, VASP relaxed six defect structures with PBEsol, and then, with r²SCAN, the best at each charge that the defect held. A relaxation stops, often at its first step in the second functional, once it is predicted to gain under 4 meV more in the first or 8 meV in the second, and that gain is counted. One that runs out of steps may have up to 50 meV left. The size correction (after Kumagai and Oba) uses a static permittivity of 4.3 to 5.1 by axis.", "The remaining notes are on the crystal's structure and ground state.", "The gap of a halide in r²SCAN is typically 25 to 35% too narrow, by our tests."], "caution": "Some of these results are doubtful; see the notes after them.", "values": {"stable_charges": null, "transition_levels": null, "formation_energy_with_fermi_level_at_valence_band_top_eV": null, "formation_energy_with_fermi_level_in_mid_gap_eV": null}, "structure": {"cell": {"a": 6.675, "c": 9.674}, "sites": [["Rb", "2a", 0, 0, 0], ["Zn", "2c", "1/3", "2/3", 0], ["Be", "6k", 0.4561, 0.0559, 0.25], ["F", "6k", 0.4249, 0.2766, 0.25], ["F", "12l", 0.0817, 0.4213, 0.1192]], "relaxed_in": "r²SCAN", "starting_structure": "a calculated one from the Materials Project"}, "ground_state": {"method": "r²SCAN", "program": "our DFT code", "energy_above_hull_meV_per_atom": 0, "magnetic_order": "none"}, "notes_on_the_results": {"notes": ["The band edges are HSE06's, by our DFT code, 8.8 eV apart. Aligned by the mean electrostatic potential, HSE06's valence-band top lies 1.43 eV below r²SCAN's, and its conduction-band bottom 0.39 eV above r²SCAN's, whose gap is 6.98 eV with the supercell's settings. Unless it is said below, a deep level stays put while those edges move, so its depth changes by that edge's shift.", "The defect's levels aren't settled, since at a charge of +1 a run didn't finish or didn't settle.", "The study goes on without counting those runs of the defect, so none of the numbers below is settled. That leaves no calculated state at a charge of +1, though one there may be stable. It may lie far lower, so any formation energy below may be far too high, and any charge beyond those that were calculated is a guess. As the Fermi level rises through the gap, the defect's charge goes from 0 to −1. (0/−1) lies 2.13 eV above the valence-band top and 6.67 eV below the conduction-band bottom: its hole traps itself on a single F (one with 1 Be and 1 Zn neighbours). That comes from the closed shell's own orbital, counted from the band edge, which avoids the self-interaction that spreads such a carrier. This level moves with that edge, so HSE06's shift is no part of its depth.", "At a charge of −1, its 6 nearest F (at first 2.83 Å away) move about 0.05 Å outwards. At a charge of 0 the defect has the trapped hole. 94% of its orbital is on one F. The F's bond to Be, of 1.50 Å, lengthens by 0.27 Å, and its bond to Zn, of 1.97 Å, lengthens by 0.68 Å. The angle between those two bonds closes from 144° to 126°.", "Formation energy, not settled: −0.74 eV with the Fermi level in mid-gap (1.53 eV at the valence-band top and −5.14 eV at the conduction-band bottom), under the conditions of growth that favour the defect most, with a chemical potential, counted from the element at 0 K, of −5.53 eV for Rb, in equilibrium with F₂ gas at 1000 K and 1 bar, solid BeF₂ from the Materials Project and solid ZnF₂ from the Materials Project. Under the conditions that favour it least, it costs 3.14 eV more. Where the energy is below zero, the defect would form until it had moved the Fermi level.", "At a charge of 0 the defect can capture an electron from the conduction-band bottom, which frees 6.67 eV. Its luminescence isn't settled, since its levels aren't, so these numbers are only for information. The atoms then move, by 5.3 amu^½ Å in mass-weighted distance, and give 2.54 eV to phonons, so the emission peaks at 4.13 eV. Of that relaxation, 0.60 eV is the correction for the cell's size, mostly for the ions' polarisation beyond it. The motion and its forces are only those within the cell. By the forces that set off that motion, the phonons' mean energy is 61 meV, and so the Huang–Rhys factor is 42. That makes the band 0.93 eV wide at half its height in the cold, and 1.02 eV at 300 K. The two states' parabolas cross 1.7 eV up, which is the classical barrier to capture without light. Any error in HSE06's gap passes into these energies.", "At a charge of +1 at least one starting structure didn't settle, or rearranged the whole cell, and is left out."], "on_the_method": {"known_error": "This sort of defect wasn't checked systematically, but donors' levels deeper than 0.1 eV were 0.4 eV from measured ones on average, and anion vacancies' 0.6 eV; formation energies were 0.5 eV off for Schottky and Frenkel pairs, nearly all in halides, and a like calculation of neutral oxygen vacancies was 0.8 eV off."}}, "run_times": {"this_property": ["Our DFT code, r²SCAN single point (28 atoms, 48 k-points): 18 s on 4 vCPUs (Intel Xeon).", "Our DFT code, HSE06 single point with band energies (28 atoms, 18 k-points, bands at 1 k-point): 59 s on 16 vCPUs (Intel Xeon).", "Our DFT code, r²SCAN single point with band energies (28 atoms, 75 k-points, bands at 4 k-points): 26 s on 4 vCPUs (Intel Xeon).", "Our DFT code, r²SCAN DFPT Γ-point phonons, permittivity and Born charges with their ground state (28 atoms, 48 k-points, further k-points of its own for the field's response): 1.8 min on 16 vCPUs (Intel Xeon).", "pydefect, finite-size charge corrections, 9 runs: 2 to 4 s each on 4 vCPUs, summing to 26 s.", "Its runs, timed or not, include those on the perfect crystal, and any on an element, but not those behind its hull of competing phases."]}}